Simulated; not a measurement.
{"property": "segregation of a dopant, solute or vacancy to a planar fault", "host": "Au", "host_structure": "fcc", "fault": "coherent twin boundary on (1 1 1)", "guest": "Ga on a site of Au", "series": ["Guests on sites of Au at the coherent twin boundary on (1 1 1) in fcc Au"], "definition": "A segregation energy is that of the cell with the guest at a site, less that with it at the reference, 7.2 Å from the fault's middle. A negative one means that the fault binds the guest.", "method": "r²SCAN in VASP 6.6.1, with plane waves and PAW, in a fixed periodic cell of 168 sites, in which the faults lie 17 Å apart and the guest 10.1 Å from its images. The learned potential PET-MAD, which knows no charge, relaxed 12 starts, with the guest or its neighbours pushed off each site. r²SCAN relaxed every atom, from each ideal site, with no shake to break a start's symmetry. It took the PAW files Au and Ga_d, and our own optimiser moved the atoms. Any Bader charges are critic2's, on VASP's grid, and any moments are within the PAW spheres. The plane waves had a cutoff of 350 eV, with Gaussian smearing of 0.2 eV, and energies are taken to zero width. It was relaxed on 4×4×1 k-points, and its energy is on 6×6×2. Each final structure was run with and without spin, on the coarser mesh, and the lower state kept. PBEsol and RPBE repeated the main sites as single points on r²SCAN's structures, at 350 and 350 eV. The structures were scaled by 0.989 for PBEsol and 1.017 for RPBE, which brings the pure host to that functional's own volume. There is no spin–orbit coupling, and no vibration or temperature. Neighbours are listed out to 3.56 Å, or to 1.22 times the nearest one's distance if that is more. The clean fault's and the perfect crystal's values are from smaller cells, with their own meshes and cutoffs.", "known_errors": "No segregation energy has been checked directly. The changes that they imply in an intrinsic fault's energy missed their check against four measured alloys of Cu and Ag, with 5 to 10% of solute: all fell, as measured, but the median error was 75% (8 mJ/m²), and the three of Cu fell too far. Wider or longer cells, or denser k-meshes, moved the energies of ten substitutional solutes in nonmagnetic elemental metals by 0.005 eV (5%) on average, and at most by 0.02. Larger cells weren't tried in compounds. A search with three times the starts and no symmetry changed one of 13 cases drawn at random, none of them an interstitial, by over 0.01 eV. That was Ni in TiN, by 0.06, which can leave its site in several directions. A metal's expansion is an estimate, corrected by the finer mesh's stress and a guessed stiffness, and can differ by 0.05 Å from its relaxed structure's. Any checks and tests that are quoted were made in another program, our DFT code, on like cells. On six nonmagnetic solutes in metals, the two programs' segregation energies differed on average by 0.005 eV (6%) in r²SCAN, and 0.006 (9%) in PBEsol and RPBE.", "segregation_energy_on_the_site_nearest_the_fault's_middle_eV": {"r2SCAN": -0.023, "PBEsol": -0.035, "RPBE": -0.023}, "agreement": "The methods agree on the sign. They span 0.012, or 44% of their mean size.", "sites": [{"height_ang": 0.0, "segregation_energy_eV": {"r2SCAN": -0.023, "PBEsol": -0.035, "RPBE": -0.023}, "r2SCAN": {"without_the_guest": {"stacking": "hexagonal", "neighbours_ang": "6 Au at 2.918, 6 Au at 2.928"}, "neighbours_ang": "12 Au at 2.893", "move_off_the_site_ang": 0.0, "bader_charge_e": 0.7, "segregation_on_the_coarser_mesh_eV": -0.03}}, {"height_ang": -2.39, "segregation_energy_eV": {"r2SCAN": -0.013, "PBEsol": -0.025, "RPBE": -0.013}, "r2SCAN": {"without_the_guest": {"stacking": "cubic", "neighbours_ang": "9 Au at 2.918, 3 Au at 2.928"}, "neighbours_ang": "9 Au at 2.888, 3 Au at 2.901", "move_off_the_site_ang": 0.02, "bader_charge_e": 0.7, "segregation_on_the_coarser_mesh_eV": -0.012}}, {"height_ang": -4.78, "segregation_energy_eV": {"r2SCAN": -0.003}, "r2SCAN": {"without_the_guest": {"stacking": "cubic", "neighbours_ang": "12 Au at 2.918"}, "neighbours_ang": "12 Au at 2.886", "move_off_the_site_ang": 0.0, "bader_charge_e": 0.7, "segregation_on_the_coarser_mesh_eV": -0.004}}, {"height_ang": -7.16, "role": "the reference", "stands_at_eV": 0.0, "r2SCAN": {"without_the_guest": {"stacking": "cubic", "neighbours_ang": "12 Au at 2.918"}, "neighbours_ang": "3 Au at 2.883, 9 Au at 2.889", "move_off_the_site_ang": 0.01, "bader_charge_e": 0.7}}], "change_in_the_fault's_energy_for_each_percent_of_those_sites_mJ_per_m2": {"about": "It's an estimate for dilute guests spread at random, with no segregation. One part sums the energies on the 3 atomic planes of Au nearest the fault, and is uncertain by about 0.3, from the reference alone. The other is from the clean fault's energies in our DFT code under biaxial strains of ±2%, as each per cent changes the lattice by −0.026%, taken as alike along all axes.", "r2SCAN": -1.3, "its_parts": {"from_the_sites": -1.1, "from_the_lattice": -0.2}}, "relaxation_volume_at_the_reference_from_the_cell's_pressure_r2SCAN_ang3": -1.4, "clean_fault_r2SCAN": {"energy_mJ_per_m2": 14.7, "expansion_along_the_normal_ang": 0.02, "volume_for_each_site_ang3": 17.6}, "perfect_crystal_r2SCAN": {"space_group": "Fm-3m (225)", "unstrained_cell_to_which_the_indices_refer": {"a_ang": 4.127, "b_ang": 4.127, "c_ang": 4.127, "alpha": 90.0, "beta": 90.0, "gamma": 90.0}, "bulk_modulus_at_fixed_shape_and_sites_GPa": 155}, "structures_r2SCAN": {"about": "The atoms are those nearest the guest, in Å from it, with z along the fault's normal.", "cell_ang": [[8.754, -5.054, 0.0], [0.0, 10.108, 0.0], [0.0, 0.0, 33.417]], "at_a_height_of_0.0_ang": ["Ga 0.000 0.000 0.000", "Au 1.445 2.504 0.000", "Au 2.891 -0.001 0.000", "Au -1.446 -2.503 0.000", "Au 1.446 -2.503 0.000", "Au -2.891 -0.001 0.000", "Au -1.445 2.504 0.000", "Au 1.445 0.834 -2.366", "Au 1.445 0.834 2.366", "Au 0.000 -1.668 -2.366", "Au 0.000 -1.668 2.366", "Au -1.445 0.834 -2.366", "Au -1.445 0.834 2.366", "Au -2.922 -1.687 -2.396", "Au -2.922 -1.687 2.396", "Au 2.922 -1.687 -2.396", "Au 2.922 -1.687 2.396", "Au 0.000 3.374 -2.396", "Au 0.000 3.374 2.396", "Au 4.376 2.526 0.000", "Au 0.000 -5.053 0.000", "Au -4.376 2.526 0.000", "Au 2.916 3.368 -2.393", "Au 2.916 3.368 2.393", "Au 4.375 0.841 -2.393", "Au 4.375 0.841 2.393", "Au -1.459 -4.209 -2.393", "Au -1.459 -4.209 2.393", "Au 1.459 -4.209 -2.393", "Au 1.459 -4.209 2.393"], "at_the_reference": ["Ga 0.000 0.000 0.000", "Au -1.443 -0.833 2.353", "Au 1.443 -0.833 2.353", "Au 0.000 1.667 2.353", "Au 1.444 2.501 -0.006", "Au 2.888 0.000 -0.006", "Au -1.444 -2.501 -0.006", "Au 1.444 -2.501 -0.006", "Au -2.888 0.000 -0.006", "Au -1.444 2.501 -0.006", "Au 1.442 0.833 -2.363", "Au 0.000 -1.665 -2.363", "Au -1.442 0.833 -2.363", "Au 2.930 1.692 2.387", "Au 0.000 -3.383 2.387", "Au -2.930 1.692 2.387", "Au -2.930 -1.692 -2.398", "Au 2.930 -1.692 -2.398", "Au 0.000 3.383 -2.398", "Au 1.457 0.841 4.754", "Au 0.000 -1.682 4.754", "Au -1.457 0.841 4.754", "Au -4.370 -0.837 2.373", "Au -2.910 -3.366 2.373", "Au 2.910 -3.366 2.373", "Au 4.370 -0.837 2.373", "Au -1.460 4.203 2.373", "Au 1.460 4.203 2.373", "Au 2.910 3.366 -2.385", "Au 4.370 0.837 -2.385"]}, "run_times": ["r²SCAN relaxation of the perfect crystal, in VASP (1 atoms): 424 s on 16 vCPUs (AMD EPYC).", "r²SCAN relaxation of a fault, with single points of it and of the perfect crystal, in VASP (14 atoms): 2,223 s on 32 vCPUs (AMD EPYC).", "a search of a guest's sites and forms on the learned potential PET-MAD (168 atoms): 64 s on 16 vCPUs (AMD EPYC).", "r²SCAN runs of the wide cell without a guest, in VASP, 2 runs (168 atoms): 4,493 to 20,557 s each on 32 vCPUs (AMD EPYC).", "r²SCAN relaxation and single point of a guest at one site, in VASP, 4 runs (168 atoms): 19,113 to 25,157 s each on 32 vCPUs (AMD EPYC).", "PBEsol search for the perfect crystal's volume, in VASP (1 atoms): 59 s on 16 vCPUs (Intel Xeon).", "PBEsol single points on r²SCAN's structures, in VASP, 3 runs (168 atoms): 8,306 to 9,143 s each on 32 vCPUs (AMD EPYC).", "RPBE search for the perfect crystal's volume, in VASP (1 atoms): 77 s on 16 vCPUs (Intel Xeon).", "RPBE single points on r²SCAN's structures, in VASP, 3 runs (168 atoms): 6,748 to 9,763 s each on 32 vCPUs (AMD EPYC)."]}